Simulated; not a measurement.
{"material": "amorphous Nb₀.₈Sn₀.₂O₂.₄ on GaN", "family": "amorphous insulators on GaN and silicon carbide", "design": {"channel": "GaN", "host": "Nb", "guest": "Sn", "share": 0.2, "nitrogen": 0}, "what": "one cell of amorphous Nb₀.₈Sn₀.₂O₂.₄", "formula": "Nb24Sn6O72", "method": "Quenched from the melt with the learned potential PET-MAD, which also gave the vibrations, and relaxed with its cell in r²SCAN (our DFT code). The gap with vibrations is from one snapshot, so its difference from the gap at rest is noisy. A gap is at Γ. It passes over one filled level for every 20 anions, and up to as many empty ones that are spread over fewer than ten atoms. The number of empty levels that are passed over is 0 in r²SCAN, 0 in HSE06, and in dielectric-dependent PBE0 0 at rest and 1 in the snapshot. So those four gaps may not all end on the same level. With no empty level passed over in each, and the same filled ones, the gaps would be 3.45, 4.51, 5.20 and 4.92 eV. Our DFT code is version 0.2.0, and VASP is version 6.6.1, in our patched build r10. PET-MAD gives forces in two ways, as the gradient of its energy and by a quicker direct prediction, which needn't agree with it. This cell was quenched with the gradient, and the glasses in the method's own check against measurements with the direct forces. The optical permittivity is from r²SCAN in VASP.", "check_against_measurements": {"summary": "Barriers for holes were compared with 18 photoemission values from three groups, mostly of simple oxides on GaN. A change of insulator within one group's values was 0.63 eV off, against 1.03 eV for predicting no change, but among the metal oxides alone it was hardly better than predicting no change. Barriers for electrons failed the same check (1.6 eV off, no better than no change), and oxynitrides, the interface's own dipole and the other properties are unchecked.", "properties": {"barrier for holes": {"bar": "missed, with an error in a change of 0.63 eV, where 0.5 was allowed and predicting no change gives 1.03", "least_change_taken_as_resolved": "0.65 eV"}}, "failed": {"barrier for electrons": "an error in a change of 1.63 eV, against a bar of 0.50 and 1.60 for predicting no change"}}, "known_limit": "Against 12 measured cases on GaN and SiC, ten of this method's conduction edges were within about 0.8 eV, as often high as low. MgO's was about 3 eV too low, and that of an oxide of Al and Ti 1.5 eV too high. So a change in the barrier for electrons between insulators was no better than predicting none.", "caveats": ["By our own rule, a cell is partly crystallised if its cations' strongest Bragg peak is over half a perfect crystal's. Glassy ones have 0.15 to 0.4 of it, and some lie between.", "The hybrid's gaps of these glasses can miss those of real films by about 2 eV either way. Silica's is 9.9 eV against a measured 8.9 (Afanas'ev and Stesmans, 2000), and MgO's barriers on GaN are 2.3 eV for holes and 0.1 for electrons, against a measured 1.2 and 2.8 (Supardan and colleagues, 2019)."], "quench_ps": 14.1, "partly_crystallised": false, "density_g_cm3": 4.451, "optical_permittivity_zz": 4.132, "gap_ev": {"r2scan": 3.452, "hse06": 4.508, "dielectric_dependent_pbe0": 5.201, "dielectric_dependent_pbe0_with_vibrations": 5.077}, "cations": {"Nb": {"anions_around": 5.333, "median_bond_angstrom": 1.939}, "Sn": {"anions_around": 5.833, "median_bond_angstrom": 2.061}}, "largest_force_left_ev_angstrom": 0.064, "structure_from_learned_potential": {"lattice_angstrom": [[11.52, 0.0, 0.0], [0.0, 11.52, 0.0], [0.0, 0.0, 11.52]], "sites_fractional": [["Nb", 0.9032, 0.7082, 0.5305], ["Nb", 0.0474, 0.4833, 0.7028], ["O", 0.4279, 0.6479, 0.1704], ["O", 0.6255, 0.015, 0.3542], ["Sn", 0.3081, 0.2791, 0.7003], ["O", 0.0327, 0.8651, 0.1966], ["O", 0.9732, 0.7853, 0.9317], ["Nb", 0.6091, 0.8925, 0.9659], ["O", 0.0571, 0.5333, 0.3128], ["O", 0.6424, 0.6721, 0.272], ["Nb", 0.862, 0.8927, 0.1441], ["O", 0.0077, 0.7636, 0.4236], ["O", 0.0497, 0.8299, 0.6976], ["O", 0.3066, 0.7188, 0.6516], ["Sn", 0.1746, 0.6052, 0.9642], ["Nb", 0.4757, 0.6005, 0.029], ["O", 0.3411, 0.5867, 0.9376], ["O", 0.8827, 0.7178, 0.2066], ["O", 0.7902, 0.832, 0.4677], ["O", 0.4069, 0.1222, 0.7611], ["Nb", 0.2912, 0.8927, 0.2754], ["O", 0.6942, 0.0121, 0.5918], ["O", 0.5263, 0.7083, 0.4935], ["O", 0.6221, 0.0456, 0.8603], ["O", 0.4403, 0.8342, 0.3072], ["O", 0.4524, 0.4223, 0.0599], ["O", 0.0726, 0.2631, 0.4314], ["O", 0.5229, 0.8717, 0.715], ["Nb", 0.4721, 0.3977, 0.4539], ["O", 0.8256, 0.9718, 0.2706], ["Sn", 0.7909, 0.4271, 0.5173], ["Nb", 0.319, 0.0451, 0.8832], ["O", 0.8638, 0.3339, 0.3791], ["Nb", 0.355, 0.1131, 0.4431], ["Sn", 0.5512, 0.0418, 0.6895], ["O", 0.7192, 0.4439, 0.6809], ["O", 0.9675, 0.3312, 0.1744], ["O", 0.119, 0.6967, 0.0989], ["O", 0.5776, 0.2161, 0.6544], ["Sn", 0.0528, 0.7004, 0.2675], ["Nb", 0.4742, 0.7303, 0.6515], ["O", 0.6063, 0.297, 0.8817], ["O", 0.6293, 0.4095, 0.4557], ["O", 0.4281, 0.5315, 0.3703], ["Nb", 0.5629, 0.0788, 0.2157], ["O", 0.843, 0.751, 0.6819], ["O", 0.2445, 0.9188, 0.1215], ["O", 0.4112, 0.0715, 0.2658], ["O", 0.5275, 0.6206, 0.7367], ["O", 0.4057, 0.3905, 0.5968], ["Nb", 0.9568, 0.3965, 0.9962], ["O", 0.5689, 0.1802, 0.0632], ["Nb", 0.6924, 0.2948, 0.7302], ["Nb", 0.7605, 0.9843, 0.4488], ["O", 0.1063, 0.4522, 0.0142], ["O", 0.9544, 0.3973, 0.5867], ["Nb", 0.1927, 0.791, 0.7484], ["O", 0.899, 0.0778, 0.4675], ["O", 0.379, 0.3518, 0.8395], ["Nb", 0.101, 0.8737, 0.0373], ["O", 0.6342, 0.5649, 0.0279], ["O", 0.7337, 0.4647, 0.2226], ["O", 0.6787, 0.2115, 0.2524], ["O", 0.435, 0.2556, 0.3877], ["O", 0.2171, 0.7594, 0.3108], ["O", 0.9672, 0.9754, 0.0411], ["O", 0.2638, 0.9337, 0.7537], ["Nb", 0.4546, 0.2943, 0.968], ["O", 0.2729, 0.1915, 0.5537], ["Nb", 0.9531, 0.2173, 0.5356], ["O", 0.2002, 0.7853, 0.9178], ["O", 0.9348, 0.0032, 0.8028], ["O", 0.2417, 0.0, 0.3901], ["O", 0.7961, 0.2051, 0.8242], ["O", 0.7396, 0.8545, 0.8644], ["O", 0.5278, 0.7559, 0.9656], ["O", 0.4355, 0.9543, 0.9322], ["O", 0.3457, 0.172, 0.9931], ["O", 0.149, 0.0119, 0.9319], ["O", 0.7939, 0.2538, 0.5844], ["Nb", 0.8915, 0.8459, 0.8069], ["Nb", 0.0748, 0.3713, 0.3005], ["Nb", 0.5003, 0.6803, 0.3321], ["O", 0.1761, 0.3955, 0.6842], ["O", 0.876, 0.5243, 0.0441], ["O", 0.0185, 0.6086, 0.601], ["O", 0.1241, 0.6099, 0.7993], ["O", 0.8164, 0.5894, 0.4682], ["O", 0.0169, 0.1752, 0.6748], ["O", 0.2014, 0.1757, 0.801], ["Nb", 0.7924, 0.3212, 0.2249], ["Nb", 0.7111, 0.1613, 0.9651], ["O", 0.7977, 0.2844, 0.0504], ["O", 0.2121, 0.346, 0.2495], ["Nb", 0.0485, 0.123, 0.8371], ["O", 0.0013, 0.2282, 0.9412], ["Sn", 0.7546, 0.6234, 0.1353], ["O", 0.9544, 0.434, 0.8325], ["O", 0.5624, 0.9502, 0.1216], ["O", 0.754, 0.0266, 0.0418], ["O", 0.7313, 0.8013, 0.0787], ["O", 0.4543, 0.0348, 0.533]]}, "structure_after_r2scan": {"lattice_angstrom": [[11.752, -0.178, -0.041], [-0.178, 11.428, 0.122], [-0.041, 0.122, 11.378]], "sites_fractional": [["Nb", 0.9134, 0.7131, 0.5381], ["Nb", 0.0537, 0.4832, 0.7], ["O", 0.4423, 0.6448, 0.1666], ["O", 0.6268, 0.0018, 0.3534], ["Sn", 0.307, 0.2813, 0.696], ["O", 0.0292, 0.8689, 0.1957], ["O", 0.969, 0.7842, 0.9352], ["Nb", 0.6083, 0.8915, 0.9628], ["O", 0.0502, 0.5362, 0.318], ["O", 0.6468, 0.672, 0.277], ["Nb", 0.8608, 0.8953, 0.1435], ["O", 0.008, 0.7758, 0.4239], ["O", 0.0465, 0.8293, 0.6873], ["O", 0.3031, 0.7252, 0.6486], ["Sn", 0.1715, 0.6099, 0.9699], ["Nb", 0.4767, 0.5958, 0.0232], ["O", 0.3326, 0.5877, 0.9479], ["O", 0.881, 0.7186, 0.2044], ["O", 0.7966, 0.8341, 0.4814], ["O", 0.4078, 0.1214, 0.7597], ["Nb", 0.2935, 0.888, 0.275], ["O", 0.689, 0.0129, 0.5917], ["O", 0.5234, 0.6984, 0.5008], ["O", 0.6194, 0.0459, 0.86], ["O", 0.4379, 0.8259, 0.3081], ["O", 0.4555, 0.4174, 0.0567], ["O", 0.0716, 0.2666, 0.4326], ["O", 0.5209, 0.8696, 0.7202], ["Nb", 0.4804, 0.3927, 0.4505], ["O", 0.8274, 0.9704, 0.2727], ["Sn", 0.7939, 0.4307, 0.5163], ["Nb", 0.3197, 0.0407, 0.8819], ["O", 0.8643, 0.3336, 0.3824], ["Nb", 0.3551, 0.1088, 0.4415], ["Sn", 0.5484, 0.042, 0.6877], ["O", 0.7229, 0.4497, 0.6792], ["O", 0.9631, 0.3318, 0.1754], ["O", 0.1131, 0.7, 0.1024], ["O", 0.5791, 0.2169, 0.648], ["Sn", 0.0477, 0.7037, 0.2709], ["Nb", 0.467, 0.7274, 0.6565], ["O", 0.6066, 0.2961, 0.8783], ["O", 0.6356, 0.4097, 0.4526], ["O", 0.4342, 0.5238, 0.3638], ["Nb", 0.5647, 0.0709, 0.2162], ["O", 0.847, 0.7397, 0.6919], ["O", 0.2418, 0.9165, 0.122], ["O", 0.4152, 0.0623, 0.266], ["O", 0.5049, 0.6182, 0.7542], ["O", 0.4103, 0.3894, 0.5923], ["Nb", 0.9503, 0.3994, 0.9942], ["O", 0.5705, 0.1778, 0.0635], ["Nb", 0.6919, 0.2973, 0.7278], ["Nb", 0.7605, 0.983, 0.452], ["O", 0.0975, 0.458, 0.0204], ["O", 0.9565, 0.4033, 0.5834], ["Nb", 0.1855, 0.7899, 0.7416], ["O", 0.8945, 0.082, 0.4729], ["O", 0.3839, 0.3516, 0.8344], ["Nb", 0.0966, 0.8769, 0.0365], ["O", 0.6338, 0.5645, 0.0263], ["O", 0.7353, 0.4627, 0.2235], ["O", 0.6824, 0.2047, 0.2541], ["O", 0.4397, 0.2509, 0.3834], ["O", 0.2127, 0.7564, 0.3138], ["O", 0.9649, 0.9784, 0.0348], ["O", 0.2571, 0.9351, 0.7527], ["Nb", 0.4571, 0.2905, 0.9642], ["O", 0.2762, 0.1886, 0.5505], ["Nb", 0.9517, 0.2229, 0.5374], ["O", 0.1914, 0.788, 0.9165], ["O", 0.9408, 0.0036, 0.7952], ["O", 0.2436, 0.9943, 0.3887], ["O", 0.7929, 0.2082, 0.8251], ["O", 0.7413, 0.8594, 0.8636], ["O", 0.5298, 0.7535, 0.9568], ["O", 0.4323, 0.9505, 0.9326], ["O", 0.3488, 0.1679, 0.9934], ["O", 0.1509, 0.0138, 0.9349], ["O", 0.7957, 0.2577, 0.5886], ["Nb", 0.8887, 0.8461, 0.8094], ["Nb", 0.0726, 0.3757, 0.2993], ["Nb", 0.5059, 0.677, 0.334], ["O", 0.1803, 0.3983, 0.6798], ["O", 0.8707, 0.525, 0.0396], ["O", 0.0303, 0.6127, 0.5991], ["O", 0.1272, 0.6107, 0.7998], ["O", 0.8286, 0.5941, 0.4694], ["O", 0.0181, 0.1867, 0.6788], ["O", 0.2039, 0.1764, 0.7996], ["Nb", 0.7933, 0.3199, 0.2273], ["Nb", 0.7101, 0.1636, 0.9664], ["O", 0.7983, 0.2874, 0.0498], ["O", 0.2072, 0.3595, 0.247], ["Nb", 0.0513, 0.1248, 0.8396], ["O", 0.0029, 0.2308, 0.9398], ["Sn", 0.7518, 0.6237, 0.1345], ["O", 0.9561, 0.4362, 0.8283], ["O", 0.5627, 0.944, 0.1196], ["O", 0.7555, 0.0298, 0.0452], ["O", 0.7299, 0.8022, 0.0784], ["O", 0.4516, 0.029, 0.5332]]}, "run_times": ["r²SCAN and HSE06 on the channel's crystal in our DFT code (4 atoms): 11 s on 16 vCPUs (Intel Xeon).", "melt and quench of the insulator on the channel with PET-MAD, 10 runs (279 atoms): 1,299 to 2,410 s each on 16 vCPUs (AMD EPYC).", "r²SCAN relaxation of the stack in our DFT code, 10 runs (369 atoms): 455 to 1,884 s each on 16 vCPUs (Intel Xeon).", "melt, quench and vibrations of the glass with PET-MAD, on its energy's gradient, 6 runs (102 atoms): 2,597 to 2,821 s each on 4 vCPUs (AMD EPYC).", "r²SCAN relaxation of the glass in our DFT code, 6 runs (102 atoms): 143 to 684 s each on 16 vCPUs (AMD EPYC).", "levels of the glass in our DFT code, once with HSE06 and twice with dielectric-dependent PBE0, 6 runs (102 atoms): 307 to 449 s each on 16 vCPUs (AMD EPYC, Intel Xeon)."]}